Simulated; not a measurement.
{"series": "Ions by the loss of iBu from Al(iBu)X, in the gas", "what_changes": "the ligand X", "about": "These values are gathered from the members' own records, and the series may have further members that aren't given here. A pair of members is compared in the methods that have both. The methods disagree on it if two put it in opposite orders, each by more than any stated margin, and it's otherwise too close to tell if one is within that margin. Signs are counted likewise. A percentage is null where the mean size is within the margin. Agreement between methods doesn't show that they're right.", "quantities": [{"quantity": "the threshold at 0 K of dissociative attachment, with the electron on what is lost, in eV", "methods_and_checks": ["A threshold is the least energy that an electron has to bring for the parts at rest, with no barrier or resonance calculated, and a negative one means that the step gives out energy. Single points in PySCF, in a triple-zeta basis with diffuse functions (quadruple zeta for CCSD(T)), on ωB97X-D3(BJ) structures, with a shared spin–orbit shift and, unless the value is vertical, zero-point energy. A member may never have been made. Each ion has the lowest form that any start reached. Other isomers weren't searched for, and may lie lower. Thresholds of attachment aren't checked against measurements."], "members": [{"member": "e⁻ + AlH(iBu) → AlH + iBu⁻ (X = H)", "ωB97M-V": 1.6, "PBE0-D3(BJ)": 1.96, "r²SCAN-D4": 2.01, "B2GP-PLYP-D3(BJ)": 1.81, "CCSD(T)": 1.66}, {"member": "e⁻ + AlMe(iBu) → AlMe + iBu⁻ (X = Me)", "ωB97M-V": 1.52, "PBE0-D3(BJ)": 1.87, "r²SCAN-D4": 1.9, "B2GP-PLYP-D3(BJ)": 1.72, "CCSD(T)": 1.56}, {"member": "e⁻ + Al(iBu)2 → Al(iBu) + iBu⁻ (X = iBu, isobutyl)", "ωB97M-V": 1.62, "PBE0-D3(BJ)": 1.93, "r²SCAN-D4": 1.98, "B2GP-PLYP-D3(BJ)": 1.79, "CCSD(T)": 1.66}], "agreement": {"margin": 0.05, "all methods": {"on_each_member's_sign": {"agree": 3, "disagree": 0}, "on_each_pair's_order": {"agree": 2, "disagree": 0, "too_close_to_tell": 1}}, "PBE0-D3(BJ) against ωB97M-V": {"on_each_member's_sign": {"agree": 3, "disagree": 0}, "on_each_pair's_order": {"agree": 2, "disagree": 0, "too_close_to_tell": 1}, "mean_difference": 0.34, "mean_absolute_difference_as_percent_of_the_mean_size": 21.5, "mean_absolute_difference_in_changes_between_members_as_percent_of_their_mean_size": 50.0}, "r²SCAN-D4 against ωB97M-V": {"on_each_member's_sign": {"agree": 3, "disagree": 0}, "on_each_pair's_order": {"agree": 2, "disagree": 0, "too_close_to_tell": 1}, "mean_difference": 0.383, "mean_absolute_difference_as_percent_of_the_mean_size": 24.3, "mean_absolute_difference_in_changes_between_members_as_percent_of_their_mean_size": 50.0}, "B2GP-PLYP-D3(BJ) against ωB97M-V": {"on_each_member's_sign": {"agree": 3, "disagree": 0}, "on_each_pair's_order": {"agree": 2, "disagree": 0, "too_close_to_tell": 1}, "mean_difference": 0.193, "mean_absolute_difference_as_percent_of_the_mean_size": 12.2, "mean_absolute_difference_in_changes_between_members_as_percent_of_their_mean_size": 40.0}, "CCSD(T) against ωB97M-V": {"on_each_member's_sign": {"agree": 3, "disagree": 0}, "on_each_pair's_order": {"agree": 2, "disagree": 0, "too_close_to_tell": 1}, "mean_difference": 0.0467, "mean_absolute_difference_as_percent_of_the_mean_size": 3.0, "mean_absolute_difference_in_changes_between_members_as_percent_of_their_mean_size": 20.0}}}, {"quantity": "the threshold at 0 K of dissociative ionisation, in eV", "methods_and_checks": ["A threshold is the least energy that an electron has to bring for the parts at rest, with no barrier or resonance calculated, and a negative one means that the step gives out energy. Single points in PySCF, in a triple-zeta basis with diffuse functions (quadruple zeta for CCSD(T)), on ωB97X-D3(BJ) structures, with a shared spin–orbit shift and, unless the value is vertical, zero-point energy. A member may never have been made. Each ion has the lowest form that any start reached. Other isomers weren't searched for, and may lie lower. The check that follows covers only the members that are marked as within it. On 16 measured thresholds of dissociative ionisation (of halomethanes, three hydrides and three carbonyls), ωB97M-V is off by a mean of 0.25 eV (2.1%), which passes the limit of 3% that was set beforehand, as do its trends."], "members": [{"member": "e⁻ + AlH(iBu) → AlH⁺ + iBu + 2 e⁻ (X = H)", "ωB97M-V": 9.86, "PBE0-D3(BJ)": 10.02, "r²SCAN-D4": 9.93, "B2GP-PLYP-D3(BJ)": 9.91, "CCSD(T)": 10.05}, {"member": "e⁻ + AlMe(iBu) → AlMe⁺ + iBu + 2 e⁻ (X = Me)", "ωB97M-V": 9.32, "PBE0-D3(BJ)": 9.45, "r²SCAN-D4": 9.37, "B2GP-PLYP-D3(BJ)": 9.38, "CCSD(T)": 9.52}, {"member": "e⁻ + Al(iBu)2 → Al(iBu)⁺ + iBu + 2 e⁻ (X = iBu, isobutyl)", "ωB97M-V": 8.83, "PBE0-D3(BJ)": 8.88, "r²SCAN-D4": 8.84, "B2GP-PLYP-D3(BJ)": 8.9, "CCSD(T)": 9.07}], "agreement": {"margin": 0.05, "all methods": {"on_each_member's_sign": {"agree": 3, "disagree": 0}, "on_each_pair's_order": {"agree": 3, "disagree": 0}}, "PBE0-D3(BJ) against ωB97M-V": {"on_each_member's_sign": {"agree": 3, "disagree": 0}, "on_each_pair's_order": {"agree": 3, "disagree": 0}, "mean_difference": 0.113, "mean_absolute_difference_as_percent_of_the_mean_size": 1.2, "mean_absolute_difference_in_changes_between_members_as_percent_of_their_mean_size": 10.7}, "r²SCAN-D4 against ωB97M-V": {"on_each_member's_sign": {"agree": 3, "disagree": 0}, "on_each_pair's_order": {"agree": 3, "disagree": 0}, "mean_difference": 0.0433, "mean_absolute_difference_as_percent_of_the_mean_size": 0.5, "mean_absolute_difference_in_changes_between_members_as_percent_of_their_mean_size": 5.8}, "B2GP-PLYP-D3(BJ) against ωB97M-V": {"on_each_member's_sign": {"agree": 3, "disagree": 0}, "on_each_pair's_order": {"agree": 3, "disagree": 0}, "mean_difference": 0.06, "mean_absolute_difference_as_percent_of_the_mean_size": 0.6, "mean_absolute_difference_in_changes_between_members_as_percent_of_their_mean_size": 1.9}, "CCSD(T) against ωB97M-V": {"on_each_member's_sign": {"agree": 3, "disagree": 0}, "on_each_pair's_order": {"agree": 3, "disagree": 0}, "mean_difference": 0.21, "mean_absolute_difference_as_percent_of_the_mean_size": 2.2, "mean_absolute_difference_in_changes_between_members_as_percent_of_their_mean_size": 4.9}}}]}